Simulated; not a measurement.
{"formula": "NaPb", "space_group": "I4_1/acd", "property": "refractive index and optical absorption", "method": {"name": "r²SCAN by independent particles, moved to HSE06's gap, without excitons, local fields, phonons or spin–orbit coupling", "program": "our DFT code", "known_error": "In our tests on 54 crystals with direct gaps over 1.2 eV, it missed the refractive index measured below the gap by 3% on average, while Abbe numbers were about a quarter too high, and absorption near the edge was often only half the measured."}, "notes": ["If p, d or f levels of Pb form a band edge, spin–orbit coupling mixes them, which can brighten a weak or forbidden transition, though not one that parity forbids.", "Coordinates of k are in the reciprocal axes of the conventional cell.", "The remaining notes are on the crystal's structure and ground state.", "Without spin–orbit coupling, the gap in r²SCAN of a compound of Pb, Bi or Po can be far wider than the real one, as it is in PbTe and Bi₂Te₃."], "caution": "Some of these results are doubtful; see the notes after them.", "values": {"refractive_index_at_long_wavelengths": 5.76, "electronic_permittivity": 33.1, "refractive_index_at_589_nm": 2.34, "refractive_index_at_589_nm_by_polarisation": {"across c": 2.45, "along c": 2.12}, "birefringence_at_long_wavelengths": 0.541, "birefringence_at_589_nm": 0.334, "abbe_number": null, "onset_of_direct_absorption_at_1_per_μm_eV": 0.58, "onset_above_band_gap_eV": 0.32, "onset_of_direct_absorption_at_10_per_μm_eV": 0.78, "direct_absorption_at_589_nm_per_μm": 80, "efficiency_of_an_ideal_solar_cell_0.5_μm_thick_by_direct_absorption_percent": 3.3}, "structure": {"origin_choice": 2, "cell": {"a": 10.589, "c": 17.844}, "sites": [["Na", "16e", 0.117, 0, 0.25], ["Na", "16f", 0.1283, 0.3783, 0.125], ["Pb", "32g", 0.0697, 0.1193, 0.4381]], "relaxed_in": "r²SCAN", "starting_structure": "a measured one from the Crystallography Open Database"}, "ground_state": {"method": "r²SCAN", "program": "our DFT code", "energy_above_hull_meV_per_atom": 0, "magnetic_order": "none"}, "notes_on_the_results": {"notes": ["The least direct gap is 0.35 eV, as in HSE06. The band gap in HSE06 is 0.27 eV, and without phonons nothing is absorbed between the two.", "The transition across r²SCAN's least direct gap, at a point near k = (0, 0, 0.96), is weak: its Kane energy 2|p|²/m is 0.22 eV, as a mean over polarisations (0.34 across c and 0.00 along c). That is summed over the 2 transitions within about 0.03 eV of the lowest. The first transition at that point whose mean Kane energy is 1 eV or more lies 0.29 eV higher.", "The polarisations' onsets lie close together: their spread, from where one reaches 1 per μm to where all do, is 0.03 eV.", "Up to 7 eV, the mean ε₂, smoothed by 0.1 eV, has a peak of 58 at 1.2 eV.", "Light of 589 nm lies above the direct gap, so the index there is the real part of a complex one, which we haven't tested and which can change fast with the wavelength. The mean index doesn't rise from 656 nm to 486, where it is 2.80 and 1.68, so it has no Abbe number.", "Sunlight (AM1.5G) offers 69.0 mA/cm² above the band gap of 0.27 eV, of which a film 500 nm thick on a mirror, with no reflection at its front, absorbs 64.3 by direct transitions. With only the radiative loss of a perfect absorber with that gap, a film's efficiency would be 3.3%.", "Spin–orbit coupling, which is left out, widens the least direct gap by 0.09 eV, and may move the onsets by as much.", "The onsets share the error of HSE06's gap. In our tests on 27 semiconductors to which it gave under 1 eV, HSE06 missed the measured gap by 0.2 eV on average.", "The remaining notes are on the crystal's structure and ground state.", "Only estimates put some other structures of this formula higher, so one may still be lower. They rest partly on stored DFT results in ABINIT's r²SCAN and our DFT code's r²SCAN, shifted by a fit to the scale of our DFT code's r²SCAN, and partly on a structure that a learned potential relaxed, and DFT didn't.", "The ground state's band edges weren't searched for again with spin–orbit coupling, so its gap with that may be too wide."]}, "run_times": {"this_property": ["Our DFT code, HSE06 single point with band energies, 4 runs (32 atoms, 2×2×2 k-mesh): from 46 s to 62 s (both of those: bands at 6 k-points) on 32 vCPUs, summing to 3.7 min.", "Our DFT code, r²SCAN single point with independent-particle optics (32 atoms, 32 k-points, 357 bands, k·p interpolation between the k-points): 5.0 min on 4 vCPUs (AMD EPYC).", "Our DFT code, r²SCAN single point with independent-particle optics (32 atoms, 32 k-points, 1 k-point for the optics, 42 empty bands): 15 s on 16 vCPUs (AMD EPYC).", "Together these used 2.4 vCPU-hours."]}}